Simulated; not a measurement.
{"formula": "K3ThCl7", "space_group": "Cm", "property": "orbital make-up of the electronic states", "method": {"name": "r²SCAN+rVV10, with Löwdin's projections of the states", "program": "our DFT code", "known_error": "In our tests on 61 crystals, our DFT code and VASP agreed within 0.05 eV on a centre and 1 point on a share nine times in ten, but another choice of orbitals often changes a share by 10 to 60% of itself, and typically moves a centre by 0.1 eV, or by 0.3 for an early metal's d and 0.7 for a metal's p."}, "notes": ["Our DFT code projects the states on free atoms' orbitals, made orthogonal by Löwdin's method, and our own script averages over energy, so counts and shares are approximate.", "A shell's centre is the mean energy of the middle 80% of its filled states, over all its element's atoms, and its marks are the means around their 10% and 90% points. Its count includes its share of the bonds, so a formally empty shell has one too.", "Energies are from the valence-band top, and states are counted down to −12 eV, or −17 for K 3p, Th 6d and Cl 3p. A shell may have gaps between its marks, so its centre is a mean and needn't be a level. Weight in a distant band can pull a mark far out, and the centre too.", "The shares of the highest filled and the lowest empty state are means over any states that are degenerate with them. Those within 0.3 eV can differ, since a flatter band nearby can outweigh that state.", "In reality the 5f states of Th are much changed by spin–orbit coupling and by correlation, which are left out, so their figures are only a rough guide.", "The rest of the states lies in shells that aren't named, such as most elements' outer s, or in no orbital, as between the atoms. Most metals' empty p shells aren't projected on, so their neighbours' counts and shares take in part of that weight.", "The d shell of Th is wide enough to take in part of the neighbours' states, so its weight in the filled states can be too high.", "The f shell of Th is empty in the free atom, so its count is mixed in from other states, and its weight in the filled states depends much on the projection.", "r²SCAN puts the empty f levels of Th too low, so their share of the lowest empty states can be too high.", "These states are calculated without spin–orbit coupling, which would split Th 5f and Th 6d.", "The remaining notes are on the crystal's structure and ground state.", "The gap of a halide in r²SCAN+rVV10 is typically 25 to 35% too narrow, by our tests."], "values": {"filled_shells": {"K 3p": {"electrons_per_atom": 6.0, "centre_eV": -11.27, "lower_mark_eV": -11.4, "upper_mark_eV": -11.1}, "Th 6d": {"electrons_per_atom": 2.0, "centre_eV": null, "lower_mark_eV": null, "upper_mark_eV": -1.7}, "Th 5f": {"electrons_per_atom": 0.6, "centre_eV": -1.11, "lower_mark_eV": -1.7, "upper_mark_eV": -0.5}, "Cl 3p": {"electrons_per_atom": 5.6, "centre_eV": -1.23, "lower_mark_eV": -2.3, "upper_mark_eV": -0.3}}, "shares_within_0.3_eV_of_the_valence_band_top_percent": {"Cl 3p": 99, "the rest": 1}, "shares_within_0.3_eV_of_the_conduction_band_bottom_percent": {"Th 5f": 93, "Cl 3p": 3, "Th 6d": 1, "the rest": 3}, "shares_of_the_highest_filled_state_percent": {"Cl 3p": 100}, "shares_of_the_lowest_empty_state_percent": {"Th 5f": 85, "Cl 3p": 2, "Th 6d": 1, "the rest": 12}}, "structure": {"cell": {"a": 10.406, "b": 9.785, "c": 8.306, "beta": 123.41}, "sites": [["K", "2a", 0, 0, 0], ["K", "4b", 0.0093, 0.2693, 0.5115], ["Th", "2a", 0.4459, 0, 0.9679], ["Cl", "2a", 0.1227, 0, 0.7332], ["Cl", "2a", 0.3506, 0, 0.2207], ["Cl", "2a", 0.6478, 0, 0.8507], ["Cl", "4b", 0.1388, 0.3079, 0.2343], ["Cl", "4b", 0.3631, 0.2349, 0.7501]], "relaxed_in": "r²SCAN+rVV10", "starting_structure": "a calculated one from the Alexandria database"}, "ground_state": {"method": "r²SCAN+rVV10", "program": "our DFT code", "energy_above_hull_meV_per_atom": 32, "magnetic_order": "none"}, "notes_on_the_results": {"notes": ["Part of Th 6d lies far down, among the s bands, which pull its lower mark down to −13.5 eV, and can pull its centre too, which comes out at −3.87 eV, so neither is given as a value.", "The highest energy at which K 3p holds most of the states is −11.07 eV, and the next band begins 8.35 eV above that."]}, "run_times": {"this_property": ["Our DFT code, r²SCAN+rVV10 single point with density of states (11 atoms, 4×4×4 k-mesh, 648-point k-mesh for the density of states): 71 s on 16 vCPUs (Intel Xeon)."]}}